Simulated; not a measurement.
{"formula": "CaBi3O6", "space_group": "R-3", "property": "surface energy and work function", "of": {"face": "(1 0 -1 0)", "termination": "Bi, with BiO at 0.26 Å, O at 0.53 Å, half a plane of O at 0.63 Å, half a plane of O at 0.96 Å and O at 1.88 Å beneath it as cut"}, "method": {"name": "r²SCAN on a slab", "program": "dft", "known_error": "In our r²SCAN tests, work functions were 0.2 eV too low on average and up to 0.7 (37 faces of 16 crystals), and five elements' mean surface energies within 21% of measurement; compounds' are untested."}, "notes": ["The surface stress is rough: in our test on one face of a metal, it went from 0.8 to 1.9 N/m with the mesh and the thickness.", "The cut isn't flat, but goes round some atoms.", "The slab is bare and stoichiometric. A learned potential (PET-OMat) chose its cut and starting positions, from which r²SCAN relaxed it, with its middle held. A reconstruction may have been missed, and no other thickness was tried.", "The values leave out spin–orbit coupling."], "caution": "Some of these results are doubtful; see the notes after them.", "structure": {"cell": {"a": 9.705, "c": 11.803}, "sites": [["Ca", "3a", 0, 0, 0], ["Ca", "3b", 0, 0, 0.5], ["Bi", "18f", 0.0282, 0.2637, 0.2153], ["O", "18f", -0.0282, 0.2011, 0.4008], ["O", "18f", 0.0395, 0.1889, 0.8619]], "relaxed_in": "r²SCAN", "starting_structure": "a calculated one from the Alexandria database", "slab": {"atoms": 80, "thickness_A": 11.2, "surface_cell": {"a": 9.71, "b": 11.8, "gamma": 90.0}}}, "values": {"surface_energy_J_per_m2": null, "work_function_eV": null, "tensile_surface_stress_averaged_over_directions_N_per_m": -0.1, "outer_atoms_move_out_from_slab_middle_A": {"Bi": -0.41}}, "ground_state": {"method": "r²SCAN", "program": "dft", "energy_above_hull_meV_per_atom": 93, "magnetic_order": "none"}, "notes_on_the_results": {"notes": ["Relaxed in a learned potential, the crystal would itself distort in this face's cell. That may have lowered the surface energy by up to 0.04 J/m², so it isn't given as a value. The slab's free planes may have distorted too, so its other values are less sure.", "The crystal has next to no gap, but the slab has one of 0.55 eV, and its Fermi level is taken at the middle of that. So its levels are unreliable, and aren't given as values.", "Relaxing forms new Bi–O bonds of 2.17 Å in place of severed ones.", "It moves O atoms by up to 1.7 Å, so the values are of a face that has rearranged, and may no longer end as it was cut.", "The atoms of so soft a crystal can stay where the learned potential left them, with forces under the limit, so the outer atoms' moves are unsure.", "The cut breaks 14.0 Bi–O (2.23 to 2.28 Å) bonds per nm², besides 7.0 Bi–O (2.88 Å) contacts, for the two new faces together.", "The remaining notes are on the crystal's structure and ground state.", "By the formula's charges, its Bi has a partly filled s shell, so in the real crystal those ions may split into two valences and open a gap. In our tests BaBiO₃, SrBiO₃ and BiO₂ were metals with one Bi site, but had gaps in lower forms with two."]}, "run_times": {"this_property": ["The learned potential PET-OMat, first guess at the structure, which DFT may not use (20 atoms): 11 s on 4 vCPUs (AMD EPYC).", "The learned potential PET-OMat, screening and relaxations of candidate slabs, 4 runs (at most 112 atoms): from 89 s (1 face) to 8.0 min (13 faces) on 16 vCPUs, summing to 13 min.", "r²SCAN relaxation in a fixed cell, 5 runs (80 atoms, 16 k-points, cell with vacuum): from 3.5 min (9 steps) to 10 min (18 steps) on 16 vCPUs (AMD EPYC), summing to 30 min.", "r²SCAN single point, 8 runs: from 57 s (20 atoms, 720 k-points) to 3.8 min (80 atoms, 30 k-points, cell with vacuum) on 16 vCPUs (AMD EPYC), summing to 17 min.", "r²SCAN single point with band energies, 3 runs (80 atoms, 30 k-points, bands at 14 k-points, cell with vacuum): 3.1 to 4.5 min each on 16 vCPUs (AMD EPYC), summing to 11 min.", "Together these used 19 vCPU-hours.", "These runs were for 5 cuts of its faces together."]}}